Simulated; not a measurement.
{"material": "amorphous HfO₂", "defect": "Sr in place of Hf", "method": "These results are calculated by density functional theory, in the hybrid HSE06 unless a key names another functional. The film is modelled by 6 periodic cells, with no surface, which were chosen from 12 for a low energy and a wide gap. First the learned potential PET-MAD-S 1.6 quenched them from the melt at about 70 K/ps, with springs to keep hot anions from pairing. r²SCAN then aged each by keeping whichever of over 100 local disturbances lowered it, and r²SCAN+rVV10 relaxed it to zero stress. Plain r²SCAN then relaxed its atoms once more. Each site is a random Hf atom of a cell. The film only relaxes about the defect, and isn't melted or annealed with it, so an impurity that was there during growth may be bonded otherwise. Our plane-wave PAW DFT code relaxed each charge at fixed volume and spin, first in r²SCAN (500 eV) from distorted starts and from the neighbouring charges' structures, and then in HSE06 (450 eV) from the best of those, at Γ. Spin–orbit coupling and zero-point motion are left out. Charged cells have Kumagai and Oba's correction, and vertical levels that of Gake et al., both in our own code, with the film's dielectric constants from perturbation theory in r²SCAN, at Γ in one to three of its cells.", "known_error": "In our tests, mostly on vacancies, H and main-group guests in oxides and nitrides, a site's thermodynamic level in HSE06 moved by 0.05 eV in VASP at the same structures (root mean square), by 0.2 in a cell four times as large, and by 0.2 with 60% more starts, which moved a mean of six sites by 0.1. Most hardly moved, and a few by 1 eV or more. Those starts moved HSE06's vertical levels by 0.4 eV, and formation energies in both HSE06 and r²SCAN by 0.2, apart from two sites in Si₃N₄. Where we compared them, HSE06's gaps of such cells lay from about 1.5 eV under measured ones (SiO₂ and AlN) to about 1 over (Nb₂O₅), so whether a level near an edge is in a real film's gap isn't settled.", "check_against_measurements": "In HSE06, eleven vertical levels in amorphous oxides were 0.9 eV from measured absorption, photoemission and detrapping energies (root mean square), which misses our bar of 0.6, though an absorption also has the attraction that these leave out. The error in a change was 1.2 eV, against 2.1 for predicting none. HSE06's thermodynamic levels in two silicate glasses failed against redox potentials in melts: under 80% of pairs were in order, and changes were worse than predicting none. A melt compensates each charge and these cells don't, and the errors follow the defect's charge, by about 1 eV for each unit.", "definitions": "A level is the Fermi level at which two relaxed charges are equal in energy, whatever barrier lies between them. A vertical level keeps the atoms of its first charge, and has no attraction between electron and hole. Each method's edges are its own highest filled and lowest empty levels of the same cell with nothing added. They can be tail states, and they and the film's own traps can lie on the miscoordinated atoms that a fast quench leaves. U is the level at which a charge gains an electron less that at which it loses one. It is given only at sites where every carrier is on or beside the defect, and the spin on the Sr changes in both steps with no bond between anions made or broken, so its mean needn't be the difference of the mean levels. A carrier counts as spread if under about half of it lies in a sphere of 15 atoms' volume. So small a cell can't hold a shallow, hydrogen-like state. A state with no unpaired electron is spin-restricted. Each method has its own state of each charge, which is the lowest that it found, except that one with a spread carrier has to be 0.7 eV lower to count, and one with a carrier trapped elsewhere 0.5 eV. Charges that weren't tried can be lower, as the film itself can trap further carriers. A bond is any contact within 0.45 Å of the covalent radii's sum that no third atom bridges at over 80°. Formation energies have the Fermi level at the method's own valence edge, and exchange atoms with fcc Sr and hcp Hf. They leave out what the glass itself gained, where undoing the defect shows a gain. If the Sr held all the change, its formal valence would be the charge plus 4. An atom's spin or share is that in its Voronoi cell.", "charges_tried": ["0", "−1", "−2"], "site": "6 of 6", "place_angstrom": [6.94, 7.34, 1.05], "bonds_of_the_Hf_that_was_there_in_r2scan": "O at 1.99, O at 2.07, O at 2.09, O at 2.15, O at 2.16, O at 2.28, O at 2.41 Å", "the_host_cells_atoms_by_number_of_bonds_in_r2scan": {"Hf": {"5": 1, "6": 12, "7": 19, "8": 4}, "O": {"2": 3, "3": 42, "4": 25, "5": 2}}, "structure_before_relaxing_made_from_the_r2scan_host": {"lattice_angstrom": [[11.318, 0.218, -0.187], [0.216, 10.967, -0.018], [-0.187, -0.018, 10.689]], "positions_angstrom": {"Hf1": [10.1, 7.27, 6.88], "Hf2": [10.08, 7.34, -0.16], "Hf3": [4.22, 4.71, 1.27], "Hf4": [3.18, 8.56, 7.41], "Hf5": [4.3, 5.72, 5.97], "Hf6": [0.74, 1.91, 9.26], "Hf7": [3.31, 7.65, 10.53], "Hf8": [9.92, 6.94, 3.65], "Hf9": [4.31, 1.42, 3.61], "Hf10": [8.03, 4.73, 6.18], "Hf11": [7.99, 10.23, 10.1], "Hf12": [1.18, 5.61, 9.34], "Hf13": [7.8, 1.91, 4.42], "Hf14": [5.63, 3.45, 8.88], "Hf15": [8.94, 9.8, 5.06], "Hf16": [10.22, 3.78, 3.94], "Hf17": [-0.33, 9.79, 8.67], "Hf18": [8.78, 4.35, 9.51], "Hf19": [6.71, 10.39, 2.45], "Hf20": [6.57, 7.14, 8.35], "Hf21": [2.04, 3.28, 3.38], "Hf22": [1.45, 6.5, 2.17], "Hf23": [1.15, 5.49, 5.66], "Hf24": [7.9, 4.55, 2.11], "Hf25": [3.75, 8.6, 3.21], "Hf26": [6.62, 7.55, 4.53], "Hf27": [10.22, 2.08, 1.03], "Hf28": [1.9, 0.21, 1.03], "Hf29": [3.78, 1.9, 6.77], "Hf30": [4.54, -0.04, 9.56], "Hf31": [0.54, 1.5, 5.99], "Hf32": [6.18, 10.42, 6.59], "Hf33": [1.08, 9.06, 5.13], "Hf34": [10.05, 9.96, 1.89], "Hf35": [8.76, 1.84, 7.6], "O36": [9.69, 5.17, 2.56], "O37": [3.11, 9.21, 5.15], "O38": [9.78, 5.43, 5.28], "O39": [1.72, 8.12, 3.36], "O40": [7.88, 0.41, 6.14], "O41": [3.01, 9.28, 1.21], "O42": [3.91, 9.16, 9.28], "O43": [-0.02, 0.03, 1.91], "O44": [1.46, 3.71, 9.03], "O45": [4.67, 6.93, 7.61], "O46": [5.22, 1.12, 5.49], "O47": [6.82, 5.11, 8.75], "O48": [8.09, 9.11, 1.48], "O49": [5.84, 8.35, 2.53], "O50": [0.67, 3.43, 5.29], "O51": [7.43, 2.56, 8.99], "O52": [6.85, 9.63, 4.55], "O53": [2.89, 4.73, 4.82], "O54": [10.83, 1.2, 7.48], "O55": [6.56, 8.44, 6.69], "O56": [8.64, 3.49, 0.59], "O57": [6.64, 10.46, 8.54], "O58": [4.18, 3.32, 2.84], "O59": [8.41, 6.46, 7.53], "O60": [6.31, 1.42, 3.07], "O61": [10.65, 7.96, 8.67], "O62": [4.65, 7.15, 4.48], "O63": [10.56, 7.67, 1.81], "O64": [8.84, 0.55, 0.82], "O65": [4.28, 10.51, 7.26], "O66": [7.81, 4.04, 4.18], "O67": [8.43, 6.07, 0.42], "O68": [6.09, 5.48, 1.71], "O69": [6.28, 10.68, 0.41], "O70": [13.85, 1.58, 2.38], "O71": [8.97, 2.56, 2.78], "O72": [8.68, 7.77, 5.19], "O73": [9.27, 3.87, 7.57], "O74": [4.69, 10.48, 3.01], "O75": [0.48, 5.53, 3.71], "O76": [0.31, 5.68, 7.47], "O77": [3.1, 5.57, 10.33], "O78": [8.67, 10.98, 3.39], "O79": [-0.68, 5.29, -0.74], "O80": [1.95, 1.55, 7.47], "O81": [4.43, 3.86, 7.11], "O82": [10.03, 2.55, 9.59], "O83": [2.17, 4.61, 1.87], "O84": [4.95, 3.51, 10.67], "O85": [4.87, 1.65, 8.45], "O86": [10.4, 9.15, 3.78], "O87": [9.76, 2.22, 5.3], "O88": [2.78, 1.97, 4.98], "O89": [3.51, 6.84, 1.9], "O90": [2.57, 6.8, 6.28], "O91": [0.65, 10.94, 4.84], "O92": [10.21, 9.42, -0.15], "O93": [1.0, 6.91, 0.3], "O94": [5.38, 7.29, 10.3], "O95": [8.98, 0.03, 8.69], "O96": [7.32, 2.83, 6.29], "O97": [11.37, 7.46, 5.24], "O98": [12.01, 2.19, 11.05], "O99": [2.2, 7.41, 8.86], "O100": [10.13, 9.39, 6.61], "O101": [0.15, 2.76, 2.81], "O102": [7.8, 8.15, 9.74], "O103": [3.03, 0.9, 10.38], "O104": [7.86, 6.76, 3.06], "O105": [1.33, 9.34, 7.2], "O106": [0.72, -0.22, 9.83], "O107": [6.39, 5.84, 5.77], "Sr108": [6.94, 7.34, 1.05]}}, "gap_in_hse06_ev": 5.61, "gap_in_r2scan_ev": 4.49, "levels": [{"charges": "0/−1", "above_valence_edge_in_hse06_ev": 2.3, "below_conduction_edge_in_hse06_ev": 3.31, "above_valence_edge_in_r2scan_ev": 1.27, "notes_on_hse06": ["Here the spin changes on the atoms beside the Sr, and hardly on the Sr itself."]}, {"charges": "−1/−2", "above_valence_edge_in_hse06_ev": 1.23, "below_conduction_edge_in_hse06_ev": 4.39, "above_valence_edge_in_r2scan_ev": 0.58, "notes_on_hse06": ["Here the spin changes on the atoms beside the Sr, and hardly on the Sr itself."]}, {"charges": "0/−2", "above_valence_edge_in_hse06_ev": 1.76, "below_conduction_edge_in_hse06_ev": 3.85, "above_valence_edge_in_r2scan_ev": 0.92}], "vertical_levels": [{"from_charge": "−1", "to_charge": "−2", "above_valence_edge_in_hse06_ev": 3.04, "below_conduction_edge_in_hse06_ev": 2.57}], "states_in_hse06": [{"charge": "0", "unpaired_electrons": 0, "carriers": "on or beside the defect", "lowest_of_the_charges_tried_at_fermi_levels": "below 1.76 eV", "formation_energy_in_r2scan_ev": 6.0, "bonds_of_the_added_Sr": "O at 2.34, O at 2.40, O at 2.44, O at 2.46, O at 2.48, O at 2.50, O at 2.67 Å", "new_bonds_between_anions": ["O77–O94 at 1.45 Å"], "other_minima": [{"uncorrected_energy_over_this_in_hse06_ev": 0.67, "unpaired_electrons": 0}, {"uncorrected_energy_over_this_in_hse06_ev": 1.15, "unpaired_electrons": 0}, {"uncorrected_energy_over_this_in_hse06_ev": 2.88, "unpaired_electrons": 0, "carriers": "some trapped elsewhere in the film"}], "unpaired_electrons_tried_in_either_method": [0, 2], "starts": {"HSE06": 5, "r²SCAN": 28}, "largest_force_ev_per_angstrom": 0.026, "relaxed_positions_of_atoms_that_moved_over_0.15_angstrom": {"Hf2": [10.23, 7.27, -0.08], "Hf3": [4.31, 4.59, 1.4], "Hf7": [2.93, 7.78, 10.68], "Hf20": [6.69, 7.13, 8.03], "Hf29": [3.62, 2.45, 6.67], "Hf30": [4.43, 0.02, 9.46], "Hf32": [6.12, 10.57, 6.61], "O36": [9.84, 5.22, 2.59], "O39": [1.72, 8.02, 3.48], "O41": [2.81, 9.34, 1.35], "O42": [3.91, 9.08, 9.52], "O44": [1.61, 3.7, 9.03], "O46": [4.97, 1.26, 5.64], "O48": [8.01, 9.29, 1.45], "O49": [5.77, 8.45, 2.71], "O53": [2.97, 4.35, 5.41], "O55": [6.62, 8.61, 6.62], "O57": [6.59, 10.84, 8.51], "O58": [4.13, 3.39, 3.08], "O59": [8.54, 6.37, 7.55], "O63": [10.73, 7.54, 1.86], "O65": [4.31, 10.27, 7.42], "O67": [8.62, 6.12, 0.26], "O68": [6.11, 5.2, 1.93], "O69": [6.14, 10.75, 0.38], "O70": [13.89, 1.71, 2.28], "O75": [0.79, 5.27, 3.79], "O77": [3.29, 5.53, 10.34], "O79": [-0.54, 5.23, -0.72], "O81": [4.65, 4.14, 7.31], "O84": [4.9, 3.38, 10.77], "O85": [4.6, 1.8, 8.33], "O88": [2.58, 1.83, 4.93], "O92": [10.02, 9.32, -0.12], "O94": [4.45, 6.39, 10.32], "O102": [7.28, 8.33, 9.46], "O103": [2.82, 0.89, 10.21], "O107": [6.47, 5.98, 5.93], "Sr108": [6.62, 7.32, 0.84]}}, {"charge": "−1", "unpaired_electrons": 1, "carriers": "on or beside the defect", "formation_energy_in_r2scan_ev": 7.27, "correction_included_in_hse06_ev": 0.21, "bonds_of_the_added_Sr": "O at 2.34, O at 2.36, O at 2.40, O at 2.40, O at 2.44, O at 2.50, O at 2.50 Å", "atoms_with_most_spin": [{"atom": "O94", "spin": 0.7, "from_the_added_atom_angstrom": 2.4, "bonds": "Hf at 2.10, Sr at 2.36, Hf at 2.45 Å"}, {"atom": "O77", "spin": 0.27, "from_the_added_atom_angstrom": 4.2, "bonds": "Hf at 2.09, Hf at 2.16, Hf at 2.16 Å"}], "other_minima": [{"uncorrected_energy_over_this_in_hse06_ev": -0.1, "unpaired_electrons": 1, "carriers": "some trapped elsewhere in the film"}, {"uncorrected_energy_over_this_in_hse06_ev": 0.41, "unpaired_electrons": 1}, {"uncorrected_energy_over_this_in_hse06_ev": 0.46, "unpaired_electrons": 1, "carriers": "some trapped elsewhere in the film"}, {"uncorrected_energy_over_this_in_hse06_ev": 2.61, "unpaired_electrons": 1, "carriers": "some trapped elsewhere in the film"}], "unpaired_electrons_tried_in_either_method": [1], "starts": {"HSE06": 5, "r²SCAN": 12}, "largest_force_ev_per_angstrom": 0.027, "relaxed_positions_of_atoms_that_moved_over_0.15_angstrom": {"Hf2": [10.34, 7.26, -0.17], "Hf7": [3.12, 7.65, 10.57], "Hf12": [1.28, 5.49, 9.27], "Hf20": [6.57, 7.12, 8.19], "Hf24": [7.86, 4.44, 2.26], "Hf29": [3.68, 2.2, 6.74], "O42": [3.85, 9.14, 9.42], "O44": [1.62, 3.62, 8.89], "O45": [4.66, 7.07, 7.46], "O46": [5.06, 1.19, 5.6], "O47": [6.87, 5.03, 8.53], "O48": [8.07, 9.33, 1.48], "O49": [5.83, 8.49, 2.74], "O57": [6.63, 10.83, 8.53], "O63": [10.71, 7.52, 1.82], "O65": [4.34, 10.31, 7.36], "O67": [8.67, 6.2, -0.1], "O68": [6.07, 5.17, 1.85], "O79": [-0.41, 5.16, -0.7], "O81": [4.47, 4.02, 7.14], "O85": [4.69, 1.73, 8.38], "O92": [10.06, 9.32, -0.14], "O93": [1.21, 6.91, 0.28], "O94": [5.0, 6.88, 10.05], "O102": [7.24, 8.42, 9.51], "O103": [2.91, 0.9, 10.27], "O104": [7.84, 6.68, 3.19]}}, {"charge": "−2", "unpaired_electrons": 0, "lowest_of_the_charges_tried_at_fermi_levels": "above 1.76 eV", "formation_energy_in_r2scan_ev": 7.85, "correction_included_in_hse06_ev": 0.55, "bonds_of_the_added_Sr": "O at 2.27, O at 2.31, O at 2.35, O at 2.41, O at 2.44, O at 2.50, O at 2.62 Å", "unpaired_electrons_tried_in_either_method": [0], "starts": {"HSE06": 2, "r²SCAN": 9}, "largest_force_ev_per_angstrom": 0.02, "relaxed_positions_of_atoms_that_moved_over_0.15_angstrom": {"O42": [3.74, 9.24, 9.27], "O45": [4.65, 7.0, 7.46], "O47": [6.83, 5.07, 8.58], "O48": [8.14, 9.28, 1.51], "O49": [5.86, 8.48, 2.8], "O67": [8.52, 5.93, 0.22], "O68": [6.03, 5.14, 1.81], "O94": [5.23, 7.24, 9.95], "O102": [7.87, 8.19, 9.61], "O104": [7.84, 6.65, 3.22]}}]}